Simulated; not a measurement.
{"formula": "Ta2Te", "space_group": "P4/nmm", "property": "phonon-limited electrical resistivity", "method": {"name": "Harmonic phonons and their coupling to the electrons by linear response in PBEsol, with spin–orbit coupling, and then the Boltzmann equation, whose result our own script scales to the converged plasma energy", "program": "dft", "known_error": "In our tests on 16 heavy metals it gave 0.6 to 1.3 times the measured resistivities, and typically 0.85 times."}, "notes": ["The mesh of phonons stands for a supercell 14 Å wide. The electrons' smearing of 0.4 eV, with which the phonons were calculated, can hide a weak charge-density wave. For the sums over the Fermi surface, the phonons and their coupling were interpolated onto a much denser mesh.", "The resistivity that is given without an axis is the inverse of the conductivity's mean over directions, the mean free path is a mean too, and the plasma energy a root mean square.", "In our tests on 19 superconductors, which were without spin–orbit coupling, λ in PBEsol missed the value inferred from experiment by a factor of 1.4 on average.", "It's in PBEsol since we don't run r²SCAN's linear response with spin–orbit coupling."], "caution": "Some of these results are doubtful; see the notes after them.", "structure": {"origin_choice": 2, "cell": {"a": 3.447, "c": 10.876}, "sites": [["Ta", "2c", 0.25, 0.25, 0.0704], ["Ta", "2c", 0.25, 0.25, 0.7891], ["Te", "2c", 0.25, 0.25, 0.3513]], "relaxed_in": "r²SCAN+rVV10", "starting_structure": "a calculated one, made by putting other elements into a structure from the Materials Project or the Crystallography Open Database and relaxing it with the learned potential PET-OMat"}, "values": {"resistivity_300K_microohm_cm": 120, "resistivity_by_axis_300K_microohm_cm": {"a": 96, "c": 240}, "resistivity_rise_300K_percent_per_K": 0.35, "resistivity_77K_microohm_cm": 23, "resistivity_of_8nm_wire_along_best_of_three_axes_300K_microohm_cm": 120, "current_weighted_mean_free_path_300K_nm": 2.5, "drude_lifetime_300K_fs": 6.6, "electronic_thermal_conductivity_by_wiedemann_franz_300K_W_per_m_K": 6.1, "plasma_energy_eV": 2.5, "plasma_energy_by_axis_eV": {"a": 2.8, "c": 1.8}, "root_mean_square_fermi_speed_1e6_m_per_s": 0.25, "states_of_both_spins_at_fermi_level_per_eV_per_atom": 0.79, "electron_phonon_coupling_lambda": 0.63, "transport_electron_phonon_coupling": 0.64, "phonon_energy_below_which_half_of_the_transport_coupling_lies_meV": 13, "phonon_energy_below_which_half_of_the_resistivity_at_77K_lies_meV": 11}, "ground_state": {"method": "r²SCAN+rVV10", "program": "dft", "energy_above_hull_meV_per_atom": 2, "magnetic_order": "none"}, "notes_on_the_results": {"notes": ["A separate calculation in r²SCAN, without spin–orbit coupling, gave 230 μΩ cm at 300 K, so either value may be well off.", "The values aren't for the structure given, but for the one to which it relaxes again in PBEsol without dispersion forces or spin–orbit coupling, where its volume is 1.7% smaller.", "In μΩ cm, the resistivity is 1207 times the transport coupling, λ_tr, over the square of the plasma energy in eV, times 0.98 for how fully 300 K excites the phonons, and times 0.99 for the rest: the current favours the states that scatter least, and the bands change within kT of the Fermi level. The rise with temperature and the value at 77 K are by Ziman's formula, which at 77 K lay 10 to 80% above the full Boltzmann equation in our tests.", "The mean free path is so short that a real crystal's resistivity would begin to saturate, below the value given. The wire is a square one along a, the best of three directions at right angles, whose walls scatter every electron diffusely. Wires in other directions may differ: in our two tests on cubic metals, they gave up to 7% more in NiAl, and about twice as much in ReO₃.", "The mean free path isn't scaled to the converged plasma energy, and its convergence with the mesh for the Fermi surface wasn't checked. With an eighth of the points on the mesh for the Fermi surface, the resistivity comes out 3% lower, and changes by up to 4% along single directions, and the wire's differs by 3%. The full mesh's density of states is within 3% of the converged one. The phonons' own mesh wasn't refined. At q = (0, 0, 0.5), q = (0.5, 0, 0.5) and q = (0.5, 0.5, 0.5) in the reciprocal axes of the cell that is given, where a distortion would double the primitive cell, the phonons are merely interpolated, so an instability there could be missed."]}, "run_times": {"this_property": ["PBEsol single point (6 atoms, 100 k-points): 4 s on 4 vCPUs (Intel Xeon 6975P-C).", "PBEsol relaxation, 2 runs (6 atoms): 12 s (726 k-points, 6 steps) and 14 s (288 k-points, 7 steps) on 4 vCPUs.", "PBEsol+SOC DFPT electron–phonon coupling with its ground state, Boltzmann resistivity and Eliashberg equations (6 atoms, 128 k-points, 16-point q-mesh, 3,456-point fine k- and q-mesh): 72 min on 60 vCPUs (Intel Xeon).", "Together these used 72 vCPU-hours."]}}